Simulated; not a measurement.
{"formula": "CsKNa2I4", "space_group": "P2/m", "property": "spin–orbit splittings at the band edges", "method": {"name": "r²SCAN with spin–orbit coupling", "program": "dft", "known_error": "In our tests on 11 semiconductors with no atom heavier than tellurium, r²SCAN's split-off energies were typically 5% under the measured ones (in Carrier and Wei, arXiv:cond-mat/0403409), while its gaps are usually too narrow, and its spin splittings have had only one test against measurement (Sakano et al., arXiv:1205.3005)."}, "notes": ["The bands, and so the gap, were made self-consistent with spin–orbit coupling, with no atom moved.", "The crystal has an inversion, which with time reversal keeps every level twofold, so no band's spins are split.", "The remaining notes are on the crystal's structure and ground state.", "The gap of a halide in r²SCAN+rVV10 is typically 25 to 35% too narrow, by our tests.", "With spin–orbit coupling a gap in r²SCAN+rVV10 is usually too narrow, so it needn't be nearer the real one than the gap without."], "caution": "Some of these results are doubtful; see the notes after them.", "structure": {"cell": {"a": 8.357, "b": 4.781, "c": 8.602, "beta": 108.61}, "sites": [["Cs", "1a", 0, 0, 0], ["K", "1e", 0.5, 0.5, 0], ["Na", "1f", 0, 0.5, 0.5], ["Na", "1g", 0.5, 0, 0.5], ["I", "2m", 0.2508, 0, 0.7178], ["I", "2n", 0.2754, 0.5, 0.2916]], "relaxed_in": "r²SCAN+rVV10", "starting_structure": "a calculated one from the Alexandria database"}, "values": {"r²SCAN_gap_without_the_coupling_eV": 4.31, "r²SCAN_gap_with_the_coupling_eV": 4.01, "valence_top_at": "Γ", "conduction_bottom_at": "Γ", "valence_spin_splitting_meV": 0, "valence_spin_splitting_coefficient_α_eV_Å": 0, "conduction_spin_splitting_meV": 0, "conduction_spin_splitting_coefficient_α_eV_Å": 0}, "ground_state": {"method": "r²SCAN+rVV10", "program": "dft", "energy_above_hull_meV_per_atom": 42, "magnetic_order": "none"}, "notes_on_the_results": {"notes": ["Without the coupling, the valence edge at Γ has three levels within 49 meV. With it, the second pair of levels there lies 25 meV lower than the first, and the third 353 meV lower. The closest fit to one threefold level has a split-off energy of 339 meV. That doesn't count as a value, since without the coupling another level lies only 293 meV beyond them, and may be among those pairs.", "Without the coupling, the conduction edge isn't a threefold level that lies clear of the other bands, so it gets no split-off energy."]}, "run_times": {"this_property": ["r²SCAN single point, 2 runs (8 atoms): 5 s (32 k-points) and 26 s (120 k-points) on 4 vCPUs.", "r²SCAN single point with band energies (8 atoms, 32 k-points, bands at 88 k-points): 11 s on 16 vCPUs (Intel Xeon).", "r²SCAN single point with band energies (8 atoms, 32 k-points, bands at 5 k-points): 7 s on 4 vCPUs (AMD EPYC).", "r²SCAN+SOC single point with band energies (8 atoms, 32 k-points, with a search for the band edges over many further k-points): 10 s on 16 vCPUs (Intel Xeon).", "Together these used 8.1 vCPU-minutes."]}}